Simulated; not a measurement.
{"formula": "La4AuAl3", "space_group": "P4/mmm", "property": "electric field gradients and quadrupole couplings", "method": {"name": "r²SCAN", "program": "dft", "known_error": "These runs use's own PAW data, which differ from the ground state's."}, "notes": ["The gradients are for atoms at rest. Vzz is the tensor's principal value of largest size. A coupling is the size of eQVzz/h, for the isotope's tabulated quadrupole moment Q (Stone, IAEA, INDC(NDS)-0833, 2021). A site's number counts its element's sites in the structure's order.", "Spin–orbit coupling is left out, which can move the gradients at and beside Au. In our tests it moved some heavy elements' by next to nothing, and Bi's in Bi₂Se₃ by over half."], "values": {"sites": {"La1": {"Vzz_1e21_V_per_m2": -3.47, "asymmetry": 0.0, "isotope": "139La", "quadrupole_coupling_size_MHz": 17.3, "highest_NQR_line_MHz": 3.71}, "La2": {"Vzz_1e21_V_per_m2": -5.71, "asymmetry": 0.0, "isotope": "139La", "quadrupole_coupling_size_MHz": 28.5, "highest_NQR_line_MHz": 6.1}, "Au": {"Vzz_1e21_V_per_m2": -4.19, "asymmetry": 0.0, "Vzz_axis": "along c", "isotope": "197Au", "quadrupole_coupling_size_MHz": 55.4, "highest_NQR_line_MHz": 27.7}, "Al1": {"Vzz_1e21_V_per_m2": -0.9, "asymmetry": 0.0, "isotope": "27Al", "quadrupole_coupling_size_MHz": 3.2, "highest_NQR_line_MHz": 0.96}, "Al2": {"Vzz_1e21_V_per_m2": -1.27, "asymmetry": 0.0, "isotope": "27Al", "quadrupole_coupling_size_MHz": 4.5, "highest_NQR_line_MHz": 1.35}}}, "structure": {"cell": {"a": 3.702, "c": 16.027}, "sites": [["La", "2g", 0, 0, 0.1225], ["La", "2g", 0, 0, 0.3742], ["Au", "1c", 0.5, 0.5, 0], ["Al", "1d", 0.5, 0.5, 0.5], ["Al", "2h", 0.5, 0.5, 0.2467]], "relaxed_in": "r²SCAN", "starting_structure": "a guess, made by putting other elements into a known structure and scaling its cell"}, "ground_state": {"method": "r²SCAN", "program": "dft", "energy_above_hull_meV_per_atom": 92, "magnetic_order": "none"}, "notes_on_the_results": {"notes": ["By Löwdin's projections in the DFT code, Au's d orbitals hold 9.62 electrons, and dxy + dx²−y² − (dxz + dyz)/2 − dz² is −0.01, with z along the axis of Vzz. These counts move charge from anions to cations, so they compare only between sites with like neighbours, and to about 0.03 electron. A positive imbalance makes Vzz more positive, but uneven p orbitals, which aren't counted, often outweigh it.", "The gradient at Au is less sure than the known error says. Those of linear gold(I) were 11 to 38% too small, and those of square-planar gold(III) up to 1.9 mm/s off, most of all where the measured one is near zero.", "At La1, La2, Al1 and Al2, a coarser mesh of k-points may change the gradient by up to a quarter, or by 0.04 × 10²¹ V/m² where it is small."]}, "run_times": {"this_property": ["r²SCAN single point with electric field gradients (8 atoms, 1,936 k-points): 53 s on 4 vCPUs (Intel Xeon).", "r²SCAN single point with electric field gradients on a coarser k-mesh as a check (8 atoms, 864 k-points): 51 s on 4 vCPUs (Intel Xeon).", "r²SCAN single point (8 atoms, 507 k-points): 15 s on 4 vCPUs (AMD EPYC).", "Together these used 7.9 vCPU-minutes."]}}